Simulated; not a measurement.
{"formula": "Rb2PdRh2S4", "space_group": "Fmmm", "property": "band gap", "method": {"name": "HSE06, without phonons or spin–orbit coupling", "program": "dft", "known_error": "In our one test on a magnet of a 4d or 5d metal HSE06's gap was about 2 eV wider than the measured one, and in 44 magnetic insulators of 3d metals it missed by 0.7 eV on average."}, "notes": ["Whether the gap is direct is judged in the zone of the magnetic cell, which is twice as large as the crystal's primitive cell and folds its bands.", "An atomic sphere holds only a third to three quarters of a 4d or 5d ion's spin.", "The remaining notes are on the crystal's structure and ground state.", "r²SCAN can choose the wrong magnetic order, or give one to a crystal that really has none."], "caution": "Some of these results are doubtful; see the notes after them.", "structure": {"cell": {"a": 6.006, "b": 10.578, "c": 13.76}, "sites": [["Rb", "8i", 0, 0, 0.3418], ["Pd", "4a", 0, 0, 0], ["Rh", "8e", 0.25, 0.25, 0], ["S", "16m", 0, 0.1666, 0.1133]], "relaxed_in": "r²SCAN", "starting_structure": "a calculated one from the Open Quantum Materials Database"}, "values": {"band_gap_eV": 1.21, "gap_type": "indirect", "least_direct_gap_eV": 1.27, "sizes_of_the_largest_moments_within_atomic_spheres_μB": {"Rh": 0.7}}, "ground_state": {"method": "r²SCAN", "program": "dft", "energy_above_hull_meV_per_atom": 27, "band_gap_eV": 0.22, "magnetic_order": "antiferromagnetic"}, "notes_on_the_results": {"notes": ["HSE06 can hold up moments and open a false gap in a compound of a 4d or 5d metal that is really a metal, as many ruthenates and molybdates are.", "The remaining notes are on the crystal's structure and ground state.", "Calculated moments can open a gap as narrow as this crystal's in one that is really a metal, as r²SCAN's do in TaSe₂, though a real gap may also be wider.", "The ground state leaves out spin–orbit coupling, which is strong on Rh, and can change or remove the moments, and with them the order and any gap."]}, "run_times": {"this_property": ["HSE06 single point with band energies, 2 runs (18 atoms, 24 k-points, spin-polarised): 46 s (bands at 10 k-points) and 1.8 min (bands at 6 k-points) on 16 vCPUs."]}}